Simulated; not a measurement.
{"formula": "MgGa2Se4", "space_group": "R-3m", "property": "orbital make-up of the electronic states", "method": {"name": "r²SCAN+rVV10, with Löwdin's projections of the states", "program": "our DFT code", "known_error": "In our tests on 61 crystals, our DFT code and VASP agreed within 0.05 eV on a centre and 1 point on a share nine times in ten, but another choice of orbitals often changes a share by 10 to 60% of itself, and typically moves a centre by 0.1 eV, or by 0.3 for an early metal's d and 0.7 for a metal's p."}, "notes": ["Our DFT code projects the states on free atoms' orbitals, made orthogonal by Löwdin's method, and our own script averages over energy, so counts and shares are approximate.", "A shell's centre is the mean energy of the middle 80% of its filled states, over all its element's atoms, and its marks are the means around their 10% and 90% points. Its count includes its share of the bonds, so a formally empty shell has one too.", "Energies are from the valence-band top, and states are counted down to −17 eV. A shell may have gaps between its marks, so its centre is a mean and needn't be a level. Weight in a distant band can pull a mark far out, and the centre too.", "The shares of the highest filled and the lowest empty state are means over any states that are degenerate with them. Those within 0.3 eV can differ, since a flatter band nearby can outweigh that state.", "The rest of the states lies in shells that aren't named, such as most elements' outer s, or in no orbital, as between the atoms. Most metals' empty p shells aren't projected on, so their neighbours' counts and shares take in part of that weight.", "These states are calculated without spin–orbit coupling, which would split Se 4p."], "caution": "The crystal's structure or ground state is in some doubt; see the notes after the results.", "values": {"filled_shells": {"Ga 4s": {"electrons_per_atom": 1.0, "centre_eV": -7.56, "lower_mark_eV": -13.7, "upper_mark_eV": -4.8}, "Ga 4p": {"electrons_per_atom": 1.7, "centre_eV": null, "lower_mark_eV": null, "upper_mark_eV": -2.3}, "Se 4p": {"electrons_per_atom": 4.7, "centre_eV": -2.69, "lower_mark_eV": -5.6, "upper_mark_eV": -0.8}}, "shares_within_0.3_eV_of_the_valence_band_top_percent": {"Se 4p": 97, "Ga 4p": 2, "the rest": 2}, "shares_within_0.3_eV_of_the_conduction_band_bottom_percent": {"Ga 4s": 42, "Se 4p": 22, "Ga 4p": 12, "the rest": 24}, "shares_of_the_highest_filled_state_percent": {"Se 4p": 96, "Ga 4p": 2, "the rest": 2}, "shares_of_the_lowest_empty_state_percent": {"Ga 4s": 45, "Se 4p": 16, "Ga 4p": 13, "the rest": 27}}, "structure": {"cell": {"a": 3.885, "c": 38.583}, "sites": [["Mg", "3a", 0, 0, 0], ["Ga", "6c", 0, 0, 0.237], ["Se", "6c", 0, 0, 0.1243], ["Se", "6c", 0, 0, 0.2968]], "relaxed_in": "r²SCAN+rVV10", "starting_structure": "a calculated one from the Alexandria database"}, "ground_state": {"method": "r²SCAN+rVV10", "program": "our DFT code", "energy_above_hull_meV_per_atom": 11, "magnetic_order": "none"}, "notes_on_the_results": {"notes": ["Part of Ga 4p lies far down, among the s bands, which pull its lower mark down to −13.5 eV, and can pull its centre too, which comes out at −6.01 eV, so neither is given as a value.", "The remaining notes are on the crystal's structure and ground state.", "The crystal lies 11 meV per atom above another structure of this formula, one built by analogy with a form of ZnGa₂Se₄, in space group I-4.", "At its size, the gap in r²SCAN+rVV10 is typically 20 to 40% too narrow, by our tests, and can be under half the real one."]}, "run_times": {"this_property": ["Our DFT code, r²SCAN+rVV10 single point with density of states (7 atoms, 9×9×9 k-mesh, 17×17×17 k-mesh for the density of states): 25 s on 16 vCPUs (AMD EPYC)."]}}